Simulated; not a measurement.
{"formula": "MgFe2O4", "space_group": "Cmcm", "property": "lattice thermal conductivity", "of": {"temperature_K": 300}, "method": {"name": "the phonons' Boltzmann equation with three-phonon, four-phonon and isotope scattering but none by spins, and wave-like tunnelling between branches, on forces from r²SCAN+U", "program": "The DFT code, phono3py 4.13 and FourPhonon 1.3, with our own scripts for the force constants", "known_error": "In our test of r²SCAN near 300 K on 7 crystals with such strongly damped phonons, it was typically a factor of 1.4 from the measured value, and mostly too low. None of those was a metal or a magnet, or held hydrogen."}, "notes": ["The crystal is taken as perfectly ordered, and any mixing of its elements on one kind of site, as in a solid solution, would usually lower the conductivity, and greatly if their masses differ widely.", "The conductivity is a mean over directions, for the perfect lattice as it is at 0 K, whether or not that survives to this temperature.", "The force constants were fitted to the forces in 50 randomly displaced supercells, with Born charges found by perturbation theory with PBEsol+U, on the crystal as relaxed in that, with a U of 3.5 eV on Fe.", "The forces are those of the antiferromagnetic state that was calculated, at 0 K. Heat that the spins carry is left out, and so is their scattering of phonons. That scattering would lower the lattice's part, above all where the spins are disordered. In our test at 300 K, MnF₂, MnO and MnTe, and NiO and Fe₂O₃ with a U, came out at 0.7 to 1.4 times their measured conductivities, but Cr₂O₃ at 3.4 times.", "The strongest bonds set the cubic forces' share, which says little of a loosely held atom.", "The carriers' medians are weighted by the heat that each mode carries, and that of the free path needn't be the product of the other two. These medians follow whichever modes still carry the heat, so more scattering can raise them.", "Branches are counted from the lowest at each wavevector.", "The phonons' mesh has 650 wavevectors, and a listed mode's share of the heat is that of all its equivalent wavevectors together. The modes nearest Γ also stand for the longer waves that the mesh misses, so their shares, and those of the lowest frequencies, depend on the mesh.", "Tunnelling between branches is in the conductivity, and is left out of the shares of the heat and of the medians.", "An element's sites are numbered in the order in which the structure lists them.", "The heat capacity and the diffusivity too are the vibrations' alone.", "Wavevectors q are in the reciprocal axes of the conventional cell.", "The remaining notes are on the crystal's structure and ground state.", "In our tests on oxides, the gap in r²SCAN with a U missed measured ones by 0.5 eV on average, and was about as often too wide as too narrow.", "r²SCAN+U can choose the wrong magnetic order, or give one to a crystal that really has none."], "caution": "Some of these results are doubtful; see the notes after them.", "structure": {"cell": {"a": 2.89, "b": 9.626, "c": 9.823}, "sites": [["Mg", "4c", 0, 0.1142, 0.25], ["Fe", "8f", 0, 0.368, 0.0754], ["O", "4a", 0, 0, 0], ["O", "4c", 0, 0.4627, 0.25], ["O", "8f", 0, 0.2735, 0.6158]], "relaxed_in": "r²SCAN+U (U = 2.5 eV on Fe)", "starting_structure": "a calculated one from the Open Quantum Materials Database"}, "values": {"conductivity_W_per_m_K": 5.0, "conductivity_by_axis_W_per_m_K": {"a": 5.9, "b": 4.5, "c": 4.5}, "isotopically_pure_conductivity_W_per_m_K": 5.0, "conductivity_in_100_nm_grains_W_per_m_K": 4.0, "conductivity_by_axis_within_one_100_nm_grain_W_per_m_K": {"a": 5.4, "b": 3.3, "c": 3.2}, "frequency_below_which_heat_is_carried_in_100_nm_grains_cm-1": {"50%": 112, "90%": 325}, "percent_of_heat_by_the_lowest_three_branches_in_100_nm_grains": 42, "lattice_thermal_diffusivity_mm2_per_s": 1.5, "isochoric_heat_capacity_MJ_per_m3_K": 3.3, "heat_carriers": {"median_free_path_nm": 15, "median_speed_km_per_s": 4.3, "median_lifetime_ps": 2.8, "percent_of_heat_capacity_that_carries_half_the_heat": 0.67}, "frequency_below_which_heat_is_carried_cm-1": {"50%": 89, "90%": 290}, "percent_of_heat_by_frequency_cm-1": {"0 to 50": 14, "50 to 100": 42, "100 to 150": 14, "150 to 200": 10, "200 to 250": 6, "250 to 300": 4, "300 to 350": 3, "350 to 400": 2, "over 400": 4}, "percent_of_heat_by_branch": {"1": 9, "2": 27, "3": 11, "4": 16, "5": 8, "6": 2, "7 to 42": 27}, "modes_that_carry_the_most_heat": [{"branch": 4, "at": "q = (0, 1/5, 1/5)", "equivalent_wavevectors": 4, "frequency_cm-1": 81, "speed_km_per_s": 8.0, "lifetime_ps": 11, "percent_of_heat": 4.7}, {"branch": 4, "at": "q = (0, 0, 1/5)", "equivalent_wavevectors": 2, "frequency_cm-1": 54, "speed_km_per_s": 7.8, "lifetime_ps": 20, "percent_of_heat": 4.3}, {"branch": 2, "at": "q = (1/13, 1/5, 0)", "equivalent_wavevectors": 4, "frequency_cm-1": 58, "speed_km_per_s": 5.4, "lifetime_ps": 17, "percent_of_heat": 3.7}, {"branch": 2, "at": "q = (0, 1/5, 0)", "equivalent_wavevectors": 2, "frequency_cm-1": 34, "speed_km_per_s": 4.8, "lifetime_ps": 39, "percent_of_heat": 3.3}, {"branch": 2, "at": "q = (0, 1/5, 1/5)", "equivalent_wavevectors": 4, "frequency_cm-1": 44, "speed_km_per_s": 4.3, "lifetime_ps": 27, "percent_of_heat": 3.2}, {"branch": 2, "at": "q = (0, 0, 1/5)", "equivalent_wavevectors": 2, "frequency_cm-1": 32, "speed_km_per_s": 4.6, "lifetime_ps": 41, "percent_of_heat": 3.1}, {"branch": 2, "at": "q = (1/13, 1/5, 1/5)", "equivalent_wavevectors": 8, "frequency_cm-1": 68, "speed_km_per_s": 4.9, "lifetime_ps": 9.3, "percent_of_heat": 2.9}, {"branch": 2, "at": "q = (1/13, 0, 1/5)", "equivalent_wavevectors": 4, "frequency_cm-1": 53, "speed_km_per_s": 5.4, "lifetime_ps": 9.5, "percent_of_heat": 2.1}], "heat_capacity_weighted_anharmonic_linewidth_percent_of_frequency": 5.7, "cubic_forces_at_classical_thermal_displacements_percent_of_harmonic": 14, "four_phonon_percent_of_heat_carrying_phonons_scattering": 14, "tunnelling_percent_of_conductivity": 16}, "ground_state": {"method": "r²SCAN+U", "program": "dft", "energy_above_hull_meV_per_atom": 100, "magnetic_order": "antiferromagnetic"}, "notes_on_the_results": {"notes": ["The conductivity would be 22% higher without four-phonon scattering, and unchanged in the relaxation-time approximation.", "Our own correction for the longest sound waves, which phono3py's mesh samples poorly, gives 11% of the conductivity.", "The grains' walls are taken to scatter every phonon. The conductivity in grains includes 0.79 W/(m K) of tunnelling, which was calculated again with the walls' scattering added to the modes' widths. The values by axis within one grain include tunnelling.", "Tunnelling isn't calculated again for the mean values without four-phonon scattering and with one isotope of each element, but is held at 0.79 W/(m K).", "By the fitted force constants, the lowest optical mode at Γ is 55 cm⁻¹, moving the atoms mostly along a, with 74% of its kinetic energy on Fe and 26% on O (21% on O3); and the lowest mode of the waves that double the cell, at q = (0, 0, 1/2), is 40 cm⁻¹, moving the atoms mostly along a, with 64% of its kinetic energy on Fe and 29% on O (18% on O3). Under 40 cm⁻¹ the fit can be off by tens of cm⁻¹, and can hide a weak instability. A mode can be low because its atoms are heavy, so these shares needn't show which atom is held most loosely.", "At 300 K its phonons are strongly damped. Heat then also shifts their frequencies, which is left out, and can change the value by a third or more.", "A separate calculation of its harmonic spectrum, by frozen waves, found no imaginary mode at its own wavevectors.", "The remaining notes are on the crystal's structure and ground state.", "The crystal lies 100 meV per atom above another structure of this formula, one from the Materials Project in space group P4_122."]}, "run_times": {"this_property": ["Drawing of randomly displaced supercells: 3 s on 4 vCPUs (AMD EPYC).", "r²SCAN+U single point, 54 runs (spin-polarised): from 32 s (84 atoms, 2×2×2 k-mesh) to 3.6 min (112 atoms, 24 k-points) on 16 vCPUs (AMD EPYC), summing to 74 min.", "PBEsol+U single point (28 atoms, 32 k-points, spin-polarised): 17 s on 4 vCPUs (AMD EPYC).", "PBEsol+U single point (28 atoms, 144 k-points, spin-polarised): 14 s on 16 vCPUs (AMD EPYC).", "PBEsol+U relaxation (28 atoms, 32 k-points, spin-polarised, 5 steps): 16 s on 16 vCPUs (AMD EPYC).", "PBEsol+U single point with band energies, 2 runs (28 atoms, 144 k-points, spin-polarised): 14 s (bands at 9 k-points) and 31 s (bands at 74 k-points) on 16 vCPUs (AMD EPYC).", "PBEsol+U DFPT permittivity and Born charges with their ground state (28 atoms, 96 k-points, 384-point k-mesh for the field's response in a reduced basis, spin-polarised): 11 min on 16 vCPUs (AMD EPYC).", "phono3py and FourPhonon, phonon Boltzmann transport with three-phonon scattering and randomly sampled four-phonon processes, after a fit of force constants to given forces (14 atoms, 650 three-phonon q-points): 4.0 min on 16 vCPUs (AMD EPYC).", "Together these used 24 vCPU-hours."]}}